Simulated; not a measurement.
{"property": "adsorption energy", "adsorbate": "RuCp2", "adsorbate_name": "bis(cyclopentadienyl)ruthenium", "adsorbate_formula": "C10H10Ru", "surface": "bare W(110)", "series": ["Adsorption of compounds of Ru on bare W(110), changing the ligands", "Adsorption of the compounds MCp2 on bare W(110), changing the central atom M", "Adsorption of RuCp2 on the close-packed faces of bare metals, changing the metal", "Adsorption of RuCp2 on the metals, nitrides and oxides that meet in selective deposition, changing the surface"], "definition": "The energy of the slab with one adsorbate, less those of the relaxed clean slab and the free adsorbate, so that a negative one means binding. It has no zero-point, thermal or spin–orbit term.", "method": "Plane-wave PAW DFT, with a dipole correction and Gaussian smearing of 0.2 eV, extrapolated to none. r²SCAN+rVV10 relaxed the slabs at a cutoff of 570 eV with a Γ-centred 3×3 mesh. rev-vdW-DF2 and vdW-DF2 each relaxed the lowest structure and its references again, with no search of its own (so a looser form may be lower in it) and with the slab scaled to its own lattice, at 510 eV (570 for vdW-DF2). The free adsorbate is in a box, at Γ with 0.01 eV of smearing, relaxed from a conformer that the learned potential OrbMol chose. The DFT code's cutoffs are the middle of a smooth edge, and its single points have its search for lower electronic states. The slab's runs have no spin, and that with the adsorbate was tested for a magnetic state.", "slab": "The slab was cut from the bulk crystal, with 4 atomic layers. The lowest 2 are held at the bulk's places. Its cell has 64 W, and one adsorbate on one side, which is 0.88 per nm².", "search": "The learned potential PET-MAD with D3 and another learned potential proposed poses from 240 starts and 48 further moves. DFT took a few steps in 14 trials, and went on to relax 3. The search was for the whole molecule, and didn't look for its reactions, whose products may lie much lower. A further search with PET-MAD, from 80 more starts, let the molecule's ligands slip on its metal, and DFT's trials include its best whole poses. Starts were put in contact, so a barrier may lie between the gas and a structure here.", "known_errors": "Against 16 measured energies of NH₃ and small organic molecules on Cu, Ag, Au and Pt, r²SCAN+rVV10 failed our check. It missed them by 0.22 eV on average (31% of their mean), always binding too strongly, and changes between like cases by 0.22 eV (42%). The other methods' errors in the energies were 11% in rev-vdW-DF2, 34% in vdW-DF2 and 55% in RPBE (4 cases). None of those adsorbates had Ru. Against the RPA on its own structures, on Cu, Ru, Mo and TiN, r²SCAN+rVV10 bound molecules more strongly by 0.42 eV on average (44%, in 38 cases), and atoms and radicals by 0.45 eV (12%, in 17). rev-vdW-DF2 did so by 21% and 13%. In 70 random cases, two searches that were at least as thorough as this one differed by over 0.05 eV in five (by up to 1.2 eV, or about 50%), and in a sixth only one of them found a minimum with the molecule whole. So a lower structure is missed in a few per cent or more. In 25 cases, 1.3 to 2 times the area moved the energy by 0.02 eV on average (1%), and 0.19 at most. On ten metallic faces two more held layers moved CO's and O's energies by 0.06 eV on average (2%), and by 0.13 at most.", "notes": ["A ligand has slipped or loosened, so that 6 of the molecule's 10 Ru–C bonds are still near a normal length."], "doubts": ["Some of these results are doubtful; see the notes after them."], "adsorption_energy_eV": {"r²SCAN+rVV10": -4.14, "rev-vdW-DF2": -3.69, "vdW-DF2": -2.08}, "agreement": "The 3 functionals agree on the sign. They span 2.06 eV, or 50% of r²SCAN+rVV10's value.", "in_r²SCAN+rVV10": {"geometry": {"about": "A bond here is a distance within 0.4 Å of the sum of two covalent radii, or 0.3 Å with H.", "binding": "Its Ru is bonded to 4 W of the surface; 5 of its C are each bonded to 1 W of the surface; 1 of its C is bonded to 2 W of the surface. Within the adsorbate 4 Ru–C bonds opened.", "bonds_to_the_surface": {"adsorbate Ru (which had bonds to 10 C) to surface W": {"ang": [2.49, 2.55, 2.89, 2.92], "bond_index_ICOBI": [0.82, 0.71, 0.3, 0.24]}, "adsorbate C (which had bonds to 2 C, 1 H and 1 Ru) to surface W": {"ang": [2.1, 2.24, 2.29, 2.36, 2.37, 2.38, 2.78], "bond_index_ICOBI": [0.58, 0.5, 0.36, 0.3, 0.3, 0.27, 0.14]}}, "height_of_its_lowest_C_over_the_outermost_W_ang": 1.92, "its_most_changed_bonds_free_and_adsorbed_ang": {"Ru–C": [[2.177, 4.663], [2.177, 4.478], [2.177, 3.54], [2.178, 3.15]], "C–C": [[1.429, 1.57], [1.429, 1.517], [1.429, 1.495], [1.429, 1.487]], "C–H": [[1.079, 1.097], [1.079, 1.094], [1.079, 1.093], [1.079, 1.091]]}, "largest_move_in_the_slab_but_for_H_ang": {"W": 0.12}, "shortest_distance_to_its_periodic_images_ang": 3.25}, "parts_of_the_energy_eV": {"straining_the_slab": 0.38, "straining_the_adsorbate": 8.16, "between_its_periodic_images_without_the_slab": -0.03, "joining_the_two_in_those_shapes": -12.65}, "rVV10's_term_within_the_whole_eV": -1.12, "bader_charges_e": {"net_on_the_adsorbate's_atoms": -1.78, "at_its_closest_bonds_before_and_after": {"adsorbate Ru (which had bonds to 10 C)": [0.67, -0.06], "adsorbate C (which had bonds to 2 C, 1 H and 1 Ru)": [-0.11, -0.25], "surface W": [-0.06, 0.12]}}, "dipole_of_the_free_adsorbate_debye": 0.0, "work_function_clean_and_covered_eV": [4.99, 3.71], "d_band_centre_of_the_clean_site_from_the_fermi_level_eV": {"W": 0.0}, "other_relaxed_structures": [{"binding": "Its Ru is bonded to 3 W of the surface; 3 of its C are each bonded to 2 W of the surface; 1 of its C is bonded to 1 W of the surface; 4 of its H are each bonded to 1 W of the surface. Within the adsorbate 2 Ru–C bonds opened.", "closest_bonds": ["adsorbate Ru (which had bonds to 10 C) to surface W, 2.66 Å", "adsorbate Ru (which had bonds to 10 C) to surface W, 2.79 Å"], "energy_from_the_same_zero_eV": -3.02}, {"binding": "It is split into C10H9Ru (bonded to the surface's W) and H (bonded to the surface's W). Within the adsorbate 1 C–H bond opened.", "energy_from_the_same_zero_eV": -2.97}], "structure": {"about": "In Å, from the slab's nearest atom, with z along the outward normal.", "cell_ang": [[10.951, 0.0, 0.0], [-3.65, 10.325, 0.0], [0.0, 0.0, 28.0]], "adsorbate": ["Ru 4.62 -1.30 1.85", "C 0.11 -0.13 2.09", "C 0.15 -1.60 1.90", "C 1.57 -2.07 2.00", "C 2.44 -0.84 2.17", "C 1.49 0.35 1.82", "H -0.50 0.32 2.87", "H -0.66 -2.18 2.35", "H 1.78 -2.91 2.66", "H 2.69 -0.63 3.21", "H 1.73 1.31 2.30", "C 5.24 -2.92 3.42", "C 4.65 -1.90 4.18", "C 5.39 -0.70 4.02", "C 6.47 -0.97 3.13", "C 6.36 -2.35 2.73", "H 4.92 -3.95 3.34", "H 3.75 -2.01 4.77", "H 5.18 0.26 4.48", "H 7.24 -0.28 2.84", "H 7.13 -2.92 2.20"], "nearest_atoms_of_the_slab": ["W 0.00 0.00 0.00", "W 0.93 -2.63 -0.08", "W 2.78 -0.03 -0.03", "W 6.38 -2.60 -0.03", "W 5.50 0.03 -0.07", "W 3.62 -2.68 -0.04", "W 1.82 2.53 -0.13", "W -1.84 -2.57 -0.14", "W 8.20 0.01 -0.14", "W 7.29 -5.18 -0.13", "W 1.82 -5.21 -0.14", "W -0.94 2.57 -0.12", "W 4.54 -5.22 -0.13"]}}, "as_the_other_functionals_relaxed_it": {"rev-vdW-DF2": {"lattice_longer_by_percent": 0.3, "binding": "Its Ru is bonded to 4 W of the surface; 4 of its C are each bonded to 1 W of the surface; 1 of its C is bonded to 2 W of the surface. Within the adsorbate 4 Ru–C bonds opened.", "bond_from_its_Ru_to_W_ang": 2.51}, "vdW-DF2": {"lattice_longer_by_percent": 2.7, "binding": "Its Ru is bonded to 4 W of the surface; 4 of its C are each bonded to 1 W of the surface; 1 of its C is bonded to 2 W of the surface. Within the adsorbate 4 Ru–C bonds opened.", "bond_from_its_Ru_to_W_ang": 2.54}}, "orbital_levels_from_the_vacuum_eV": {"about": "An empty level within 1.2 eV of the vacuum is left out.", "r²SCAN+rVV10": {"free_adsorbate": {"highest_filled": -4.82}}}, "notes_on_the_results": {"doubts": ["It counts as whole, but has 4 Ru–C bonds stretched by over 18%, and so has gone part of the way to a reaction."]}, "runs_below": "They are those on the slab with its adsorbate, and any that ran out of memory. The references' had like inputs, and are left out with their warnings. The first steps were stopped after six on purpose, which the DFT code can call a failure.", "run_times": ["relaxations with a learned potential, and not DFT (85 atoms): 32 s on one shared H100.", "search for poses with the learned potential PET-MAD-S 1.6.0 and D3, 2 runs (85 atoms): 1,043 to 1,348 s each on 16 vCPUs (AMD EPYC).", "r²SCAN+rVV10 first steps from several poses in the DFT code, 4 runs (85 atoms): 1,000 to 2,213 s each on 8 vCPUs (AMD EPYC).", "r²SCAN+rVV10 relaxation, 3 runs (85 atoms): 1,104 to 1,490 s each on 8 vCPUs (AMD EPYC, Intel Xeon).", "r²SCAN+rVV10 single point (85 atoms): 1,104 s on 16 vCPUs (AMD EPYC).", "r²SCAN+rVV10 single point, 2 runs (85 atoms): 446 to 469 s each on 8 vCPUs (AMD EPYC, Intel Xeon).", "run in the DFT code that needed more memory: 329 s on 8 vCPUs (AMD EPYC).", "rev-vdW-DF2 relaxation (85 atoms): 890 s on 8 vCPUs (Intel Xeon).", "rev-vdW-DF2 single point (85 atoms): 555 s on 8 vCPUs (Intel Xeon).", "vdW-DF2 relaxation (85 atoms): 2,800 s on 8 vCPUs (Intel Xeon).", "vdW-DF2 single point (85 atoms): 94 s on 16 vCPUs (Intel Xeon)."]}